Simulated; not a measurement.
{"formula": "CeIr2Zn20", "space_group": "Fd-3m", "property": "relaxed structure and formation energy", "method": {"name": "r²SCAN", "program": "dft", "known_error": "On alloys and other crystals with few anions or none in our tests, it missed measured formation enthalpies by 0.05 eV per atom and volumes by 1.5% on average. Its competing phases and elements may have used any of our builds. Put on one zero, their energies agreed within 0.13 meV per atom in nine of ten, but about one magnetic run in fifty ended in another state."}, "notes": ["A learned potential took the relaxation's first steps, and DFT finished it. No distortion of lower symmetry was looked for, except any that an order of spins or orbitals brings, so the crystal may be unstable against one.", "The values with spin–orbit coupling rest on a further run, with no atom moved and the spins started along c. All the others leave it out.", "The hull is built from a list of measured and predicted phases of these elements, in the same method. Most of those were relaxed by a learned potential and then loosely by DFT, which in a few left the potential's cell as it was.", "In our tests the cohesive energies of 22 transition metals missed by 0.4 eV per atom on average, and a compound carries its elements' errors in proportion.", "The states at the Fermi level are averaged over about 0.1 eV.", "A label such as Zn1 counts that element's sites, in the structure's order.", "The formation energy is relative to fcc Ce, fcc Ir and hcp Zn.", "Our list of phases has no other structure of this formula, so none was compared.", "r²SCAN leaves the 4f electron of trivalent Ce at the Fermi level, which can make an insulator a metal. A partly filled 4f shell has several states in r²SCAN, and a calculation can end in one that is up to 0.1 eV per atom above the lowest.", "r²SCAN can give a metal moments that are too large, or that the real one lacks, and can choose the wrong order.", "The moment on Ce is the spin alone, without the orbital moment, which opposes the spin and is usually larger."], "caution": "Some of these results are doubtful; see the notes after them.", "values": {"formation_energy_eV_per_atom": -0.236, "energy_above_hull_meV_per_atom": 9, "cohesive_energy_eV_per_atom": 2.31, "band_gap_eV": 0.0, "states_at_fermi_level_per_eV_per_atom": 0.34, "unenhanced_sommerfeld_coefficient_mJ_per_K2_per_mol_of_atoms": 0.79, "density_g_per_cm3": 8.62, "volume_Å3_per_atom": 15.34, "magnetic_order": "ferromagnetic", "kind_of_order_is_decided_in_this_method": false, "net_moment_μB_per_formula_unit": 0.85, "formation_energy_with_spin_orbit_eV_per_atom": -0.233, "band_gap_with_spin_orbit_eV": 0.0, "states_at_fermi_level_with_spin_orbit_per_eV_per_atom": 0.41, "dimensions_of_bonding": 3, "is_polar": false, "nearest_neighbours_Å": {"Ir–Zn": 2.51, "Zn–Zn": 2.61, "Ce–Zn": 3.06}, "neighbours": {"Ce": "16 Zn (4 at 3.06 and 12 at 3.10 Å)", "Ir": "12 Zn (6 at 2.51 and 6 at 2.76 Å) [icosahedron]", "Zn1": "12 Zn at 3.01 Å and 2 Ce at 3.06 Å", "Zn2": "2 Ir at 2.51 Å and 10 Zn (2 at 2.64, 4 at 2.77 and 4 at 2.78 Å)", "Zn3": "10 Zn at 2.61 to 3.01 Å, 1 Ir at 2.76 Å and 1 Ce at 3.10 Å"}, "lowest_mixture_of_other_formulas": [{"formula": "Ir2Zn11", "space_group": "I-43m", "share_of_atoms": 0.565, "formation_energy_eV_per_atom": -0.225, "structure_is_from": "the Materials Project"}, {"formula": "Ce2Zn17", "space_group": "R-3m", "share_of_atoms": 0.33, "formation_energy_eV_per_atom": -0.279, "structure_is_from": "the Materials Project"}, {"formula": "CeZn11", "space_group": "I4_1/amd", "share_of_atoms": 0.104, "formation_energy_eV_per_atom": -0.25, "structure_is_from": "the Materials Project"}], "energy_above_that_mixture_meV_per_atom": 9}, "structure": {"origin_choice": 2, "cell": {"a": 14.134}, "sites": [["Ce", "8a", 0.125, 0.125, 0.125], ["Ir", "16d", 0.5, 0.5, 0.5], ["Zn", "16c", 0, 0, 0], ["Zn", "48f", 0.4864, 0.125, 0.125], ["Zn", "96g", 0.0596, 0.0596, 0.3242]], "relaxed_in": "r²SCAN", "before_relaxation": {"source": "a calculated one from the Materials Project", "space_group": "Fd-3m", "origin_choice": 2, "cell": {"a": 14.328}, "sites": [["Ce", "8a", 0.125, 0.125, 0.125], ["Ir", "16d", 0.5, 0.5, 0.5], ["Zn", "16c", 0, 0, 0], ["Zn", "48f", 0.4868, 0.125, 0.125], ["Zn", "96g", 0.06, 0.06, 0.3235]]}}, "notes_on_the_results": {"notes": ["The relaxed crystal is itself among the listed phases, one from the Materials Project, and the Materials Project or the COD lists a sample in its space group.", "The magnetic order is undecided, since the lowest states are too close to rank with confidence.", "Spin–orbit coupling takes its largest spin moment from 0.69 to 0.29 μB."]}, "run_times": {"relaxation_and_ground_state": ["The learned potential PET-MAD, first guess at the structure, which DFT may not use (46 atoms): 12 s on 4 vCPUs (Intel Xeon).", "r²SCAN single point (46 atoms, 16 k-points, spin-polarised): 52 s on 4 vCPUs (Intel Xeon).", "r²SCAN single point, 9 runs: from 24 s (46 atoms, 4×4×4 k-mesh, light settings) to 9.4 min (92 atoms, 64 k-points, spin-polarised) on 16 vCPUs (Intel Xeon), summing to 21 min.", "r²SCAN relaxation (46 atoms, 4×4×4 k-mesh, spin-polarised, 6 steps): 85 s on 16 vCPUs (Intel Xeon).", "r²SCAN single point with band energies (46 atoms, 128 k-points, bands at 32 k-points, spin-polarised): 79 s on 16 vCPUs (Intel Xeon).", "r²SCAN single point with density of states (46 atoms, 3×3×3 k-mesh, 6×6×6 k-mesh for the density of states, spin-polarised): 36 s on 16 vCPUs (Intel Xeon).", "r²SCAN+SOC single point with density of states (46 atoms, 3×3×3 k-mesh, 6×6×6 k-mesh for the density of states): 4.8 min on 16 vCPUs (Intel Xeon).", "Together these used 8.0 vCPU-hours."]}}